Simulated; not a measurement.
{"formula": "Pd8Pt2Cu", "space_group": "C2/m", "property": "magnetocrystalline anisotropy and orbital moments", "method": {"name": "r²SCAN with spin–orbit coupling, in the projected form, by second variation, summed by tetrahedra, without the spins' canting", "program": "dft", "known_error": "On 20 ferromagnetic metals in our tests, given their measured structures and orders, it had the measured easy direction for 16 and the anisotropy constant within a factor of two for 10, but another order can reverse its sign. r²SCAN has no unique form for spins that can tilt. On 60 random magnets with small cells, in the DFT code but with smearing, older PAW data and coarser k-meshes, the spin–orbit part in its multicollinear form, which we trust less, differed from the projected form's by a median of 21%, and had the other sign for 6."}, "notes": ["With so heavy an element, second variation can be a third off a self-consistent result.", "The anisotropy is for 0 K, and includes the dipolar energy. We haven't tested the orbital moments against measurements.", "An element's sites are numbered as they come in the structure."], "caution": "The crystal's structure or ground state is in some doubt; see the notes after the results.", "structure": {"cell": {"a": 14.025, "b": 3.895, "c": 6.133, "beta": 105.08}, "sites": [["Pd", "4i", 0.0894, 0, 0.4465], ["Pd", "4i", 0.18, 0, 0.9088], ["Pd", "4i", 0.3659, 0, 0.8236], ["Pd", "4i", 0.4559, 0, 0.2691], ["Pt", "4i", 0.2745, 0, 0.3664], ["Cu", "2a", 0, 0, 0]], "relaxed_in": "r²SCAN", "starting_structure": "a calculated one from the Alexandria database"}, "values": {"anisotropy_constant_MJ_per_m3": 1.34, "anisotropy_energy_meV_per_magnetic_atom": 0.14, "easy_axis": "[−0.32 0 1]", "hard_axis": "[0.53 0 1]", "direction_is_clear_of_the_k_point_error": true, "spin_magnetisation_T": 0.19, "orbital_moments_μB": {"spins along [−0.32 0 1]": {"Pd1": 0.011, "Pd2": 0.009, "Pd3": 0.011, "Pd4": 0.033, "Pt": 0.131}, "spins along b": {"Pd1": 0.019, "Pd2": 0.013, "Pd3": 0.019, "Pd4": 0.022, "Pt": 0.114}}}, "ground_state": {"method": "r²SCAN", "program": "dft", "energy_above_hull_meV_per_atom": 16, "magnetic_order": "ferromagnetic", "kind_of_order_is_decided_in_this_method": false}, "notes_on_the_results": {"notes": ["Spin–orbit coupling is added to the collinear state by second variation. In r²SCAN the spin moments within atomic spheres are Pd1 0.30, Pd2 0.23, Pd3 0.27, Pd4 0.27, Pt 0.29, Cu 0.04 μB. The magnetic atoms are taken to be those of Pd1, Pd2, Pd3, Pd4 and Pt.", "The easiest direction is [−0.32 0 1]. Spins along b cost 0.136 meV per magnetic atom more, and along [0.53 0 1], the hardest, 0.230. The barrier between the first two is K = 1.34 MJ/m³, to within about 0.33 from the k-points and how they are summed.", "In meV per magnetic atom, the energy along b less that along [−0.32 0 1] is made of +0.070 from spin–orbit coupling in second variation with smearing, +0.066 from removing the smearing and +0.000 from the dipolar fields between the atoms (without a sample's shape). Half the change in each element's spin–orbit energy is Pd −0.051, Pt +0.079, Cu +0.001. That splits what two elements cause together equally between them, and would add up to the first part if second order were exact. Here the shares add up to +0.029, which is far from it, so they are at best a rough guide to which element causes the anisotropy.", "Orbital moments are means over a site's atoms, projected on orthogonalised (Löwdin) atomic orbitals, in second variation, and positive where parallel to the atom's spin.", "The anisotropy field 2|K|/M would be 17.8 T and the hardness 6.84, but no field, magnetic hardness or energy product is given as a value where μ₀M is under 0.2 T.", "The dipolar part is summed over the spin density of the run without spin–orbit coupling. It leaves out each atom's field on itself, taking an atom to be all the points that lie nearest to it.", "In its projected form, r²SCAN sees the spin density only along the direction that is being tested, so a tilt of the spins away from that direction has no exchange field. Symmetry lets the spins cant when they lie along some of these directions. The projected form leaves out the energy of that canting, which can exceed the whole anisotropy, and reverse its sign.", "The finest k-mesh has 7,290 points. The directions' energies are summed on it by tetrahedra, which have no smearing but converge more slowly with the k-mesh. The density, the spin and orbital moments and the elements' shares have a Gaussian smearing of 0.1 eV. The PAW data and the cutoff, of 627 eV, are the defaults of the DFT code.", "The remaining notes are on the crystal's structure and ground state.", "The magnetic order is undecided, since the lowest states are too close to rank with confidence. DFT often gives a metal weak moments that the real one lacks, so this one's may not be real.", "The moments vanish in a run with spin–orbit coupling, so the magnetic order that is given may exist only without it."]}, "run_times": {"this_property": ["r²SCAN single point (11 atoms, 270 k-points, spin-polarised): 37 s on 8 vCPUs (Intel Xeon).", "NumPy and SciPy, dipolar sum over the spin density: 5 s on 8 vCPUs (Intel Xeon).", "r²SCAN single point with force-theorem magnetic anisotropy, continued from the converged state, 2 runs (11 atoms, 270 k-points, spin-polarised): 5.5 min (2,160-point k-mesh for the non-self-consistent bands) and 15 min (7,290-point k-mesh for the non-self-consistent bands) on 8 vCPUs (Intel Xeon).", "Together these used 2.8 vCPU-hours."]}}